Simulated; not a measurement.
{"material": "amorphous Y₂O₃ on monolayer MoTe₂", "family": "amorphous insulators on monolayer channels", "design": {"channel": "MoTe2", "host": "Y", "guest": null, "share": 0.2, "nitrogen": 0}, "what": "one periodic stack of amorphous Y₂O₃ and monolayer MoTe₂, with two interfaces", "formula": "Mo12Y54H8O85Te24", "method": "A stack is periodic, with one perfect trigonal prismatic sheet of 12 formula units between the two faces of a film of the insulator. The film was melted and quenched alone by the learned potential PET-MAD, with every mass set to 25 u, and four hydrogens on each face, which extra anions balance (two H₂O in an oxide). Restraints kept it within 21 Å, the anions apart, and each hydrogen on an anion near its face. That potential, with D3's dispersion, laid the sheet on the film and set the stack's height. Then r²SCAN+rVV10 relaxed its atoms for up to about eight steps at Γ, and r²SCAN at one other k-point lined up the sheet and the film's middle by the potentials at their atoms. The insulator's edges are medians over 6 cells of the glass alone, which PET-MAD quenched and r²SCAN relaxed. They are from PBE0 with 1/ε∞ of exact exchange, in one snapshot of PET-MAD's zero-point and 300 K vibrations. The sheet is cut from the 2H crystal, as r²SCAN+rVV10 relaxes that. Its edges are the free sheet's in HSE06, each moved as spin–orbit coupling moves r²SCAN's. The code is our DFT code, but for the crystal, the spin–orbit shifts and the glass's ε∞, which are VASP's.", "check_against_measurements": {"summary": "This method failed its check, against 20 barriers for holes by photoemission on MoS₂ and WS₂ of one or more layers. A change of insulator was 1.31 eV off (root mean square), where 0.5 was allowed and predicting no change gives 1.28. The values were 1.0 eV off, and the worst, one each of TiO₂ and ZnO, 2.5 eV. Three changes of channel on silica were 0.95 eV off, against 0.57. Six conduction edges by internal photoemission were from 0.4 eV too low to 1.4 eV too high. These figures are from before hydrogen was tethered to the anions in the melt. The channel's gap, which the barrier for electrons subtracts, is unchecked, as are the density, the permittivity and the bonds.", "properties": {}}, "caveats": ["The barriers rest on the dipoles of the film's faces, which the potential and the assumed amount of hydrogen set, and the standard errors leave that out. The potential feels no long-range field, and nothing keeps a film unpolarised. So a stack's barriers are for the film's middle, between faces whose own can differ by 2 eV. An insulator that is grown on a sheet may meet it quite differently, and its screening of the sheet's gap isn't included.", "A stack has a gap if r²SCAN gives it over 0.3 eV at its one k-point. The others are averaged in, and the mean is unsound if they are the majority.", "By our own rule, a cell is partly crystallised if its cations' strongest Bragg peak is over half a perfect crystal's. Glassy ones have 0.15 to 0.4 of it, and some lie between.", "The hybrid's gaps of these glasses can miss those of real films by about 2 eV either way. Silica's is 9.9 eV against a measured 8.9 (Afanas'ev and Stesmans, 2000).", "The quick quench leaves defects in some films, such as molecules of water, or silicon with under four anions."], "this_stack": {"electron_barrier_ev": 2.84, "hole_barrier_ev": 1.25, "r2scan_gap_at_one_k_point_ev": 1.031}, "mean_of_all_stacks": {"electron_barrier_ev": 2.704, "hole_barrier_ev": 1.387, "percent_with_a_gap": 100.0}, "partly_crystallised": false, "strongest_bragg_peak_of_the_cations": 0.304, "closest_pair_across_without_hydrogen": {"atoms": "Te–O", "angstrom": 2.83}, "hydrogens_on_no_anion": 0, "oxygens_with_two_or_more_hydrogens": 0, "quench_ps": 13.8, "structure_from_learned_potential": {"lattice_angstrom": [[12.271, 0.0, 0.0], [-6.135, 10.627, 0.0], [0.0, 0.0, 24.957]], "sites_fractional": [["Mo", 0.155, 0.6193, 0.0797], ["Te", 0.8266, 0.2871, 0.006], ["Te", 0.8205, 0.2853, 0.1507], ["Mo", 0.3224, 0.9508, 0.0763], ["Te", 0.9903, 0.619, 0.0064], ["Te", 0.9889, 0.6203, 0.1514], ["Mo", 0.1571, 0.1191, 0.0794], ["Te", 0.8214, 0.7857, 0.0065], ["Te", 0.8225, 0.7837, 0.1514], ["Mo", 0.3231, 0.4519, 0.0798], ["Te", 0.9878, 0.1176, 0.01], ["Te", 0.99, 0.1183, 0.1521], ["Mo", 0.486, 0.7821, 0.0778], ["Te", 0.1555, 0.4518, 0.0082], ["Te", 0.1569, 0.4534, 0.1519], ["Mo", 0.4874, 0.2834, 0.078], ["Te", 0.1549, 0.9527, 0.0059], ["Te", 0.1561, 0.9503, 0.1489], ["Mo", 0.6556, 0.6191, 0.079], ["Te", 0.3213, 0.2859, 0.0068], ["Te", 0.3241, 0.2845, 0.151], ["Mo", 0.8228, 0.95, 0.0798], ["Te", 0.4879, 0.6163, 0.0062], ["Te", 0.4894, 0.6188, 0.1513], ["Mo", 0.656, 0.122, 0.0768], ["Te", 0.3202, 0.7818, 0.0055], ["Te", 0.3226, 0.787, 0.1502], ["Mo", 0.8256, 0.453, 0.079], ["Te", 0.4889, 0.118, 0.0041], ["Te", 0.4865, 0.1175, 0.1479], ["Mo", 0.9877, 0.7844, 0.0781], ["Te", 0.6564, 0.4488, 0.0088], ["Te", 0.6554, 0.451, 0.1501], ["Mo", 0.9892, 0.2862, 0.0805], ["Te", 0.6553, 0.9513, 0.0063], ["Te", 0.6537, 0.9524, 0.147], ["Y", 0.3943, 0.7488, 0.8629], ["O", 0.1968, 0.9221, 0.5982], ["O", 0.4355, 0.6441, 0.4006], ["O", 0.0674, 0.4215, 0.5911], ["O", 0.9083, 0.9262, 0.7561], ["O", 0.3851, 0.9262, 0.3497], ["Y", 0.5488, 0.545, 0.8259], ["O", 0.23, 0.8646, 0.7172], ["O", 0.8343, 0.7135, 0.5244], ["Y", 0.7791, 0.3699, 0.4569], ["O", 0.1661, 0.1353, 0.7912], ["O", 0.3024, 0.3731, 0.2678], ["O", 0.3872, 0.3964, 0.772], ["O", 0.1108, 0.7338, 0.4844], ["Y", 0.0845, 0.7328, 0.6576], ["O", 0.9825, 0.7282, 0.7789], ["O", 0.8016, 0.0587, 0.6909], ["Y", 0.3485, 0.2364, 0.3027], ["O", 0.7066, 0.1972, 0.5646], ["Y", 0.0379, 0.2969, 0.5059], ["Y", 0.915, 0.9612, 0.6663], ["O", 0.4921, 0.7532, 0.2957], ["Y", 0.8723, 0.388, 0.5931], ["Y", 0.2894, 0.433, 0.4177], ["Y", 0.8875, 0.2669, 0.8576], ["O", 0.2916, 0.0478, 0.2638], ["Y", 0.7413, 0.8268, 0.5481], ["Y", 0.8715, 0.697, 0.8529], ["O", 0.9345, 0.4101, 0.511], ["O", 0.6437, 0.6356, 0.3464], ["O", 0.1712, 0.7007, 0.3174], ["O", 0.2453, 0.0959, 0.3714], ["Y", 0.02, 0.5581, 0.7911], ["Y", 0.6441, 0.5457, 0.4928], ["O", 0.5668, 0.2396, 0.7884], ["Y", 0.3571, 0.0211, 0.6588], ["Y", 0.1945, 0.8978, 0.3306], ["O", 0.6866, 0.5219, 0.6777], ["Y", 0.6283, 0.4422, 0.3677], ["O", 0.5493, 0.3277, 0.2915], ["O", 0.687, 0.5747, 0.8939], ["O", 0.3272, 0.0209, 0.8272], ["O", 0.3328, 0.765, 0.5237], ["O", 0.6955, 0.2125, 0.8797], ["O", 0.9471, 0.4086, 0.407], ["Y", 0.4469, 0.5508, 0.3126], ["O", 0.788, 0.8764, 0.2845], ["O", 0.1288, 0.3429, 0.7136], ["Y", 0.3615, 0.2011, 0.45], ["Y", 0.5427, 0.2397, 0.5689], ["O", 0.5454, 0.8867, 0.4417], ["O", 0.0041, 0.188, 0.8913], ["Y", 0.2558, 0.4767, 0.7859], ["O", 0.6999, 0.0134, 0.353], ["Y", 0.6636, 0.0877, 0.6406], ["O", 0.2453, 0.5068, 0.3396], ["Y", 0.9875, 0.0576, 0.8236], ["Y", 0.5224, 0.0526, 0.8423], ["O", 0.3724, 0.3833, 0.6417], ["Y", 0.6754, 0.3493, 0.7182], ["Y", 0.8004, 0.6152, 0.602], ["O", 0.4947, 0.3446, 0.8712], ["O", 0.675, 0.7675, 0.6953], ["O", 0.8146, 0.534, 0.3115], ["Y", 0.3504, 0.7793, 0.732], ["O", 0.6435, 0.7351, 0.4745], ["Y", 0.192, 0.5114, 0.6568], ["O", 0.5669, 0.3456, 0.4515], ["O", 0.0246, 0.8715, 0.2802], ["O", 0.5129, 0.8783, 0.7951], ["O", 0.8319, 0.3601, 0.7817], ["O", 0.4392, 0.4894, 0.4871], ["Y", 0.3798, 0.2165, 0.8016], ["O", 0.0144, 0.7518, 0.3726], ["Y", 0.344, 0.7333, 0.3511], ["O", 0.3856, 0.6006, 0.5953], ["O", 0.4, 0.5777, 0.8516], ["O", 0.7052, 0.4317, 0.5541], ["Y", 0.667, 0.8203, 0.3962], ["O", 0.9389, 0.1471, 0.4478], ["Y", 0.1167, 0.3571, 0.289], ["Y", 0.121, 0.591, 0.5285], ["Y", 0.2711, 0.9142, 0.5153], ["O", 0.2393, 0.6683, 0.8054], ["O", 0.4849, 0.9313, 0.6763], ["Y", 0.7031, 0.9005, 0.7597], ["O", 0.2498, 0.7122, 0.6419], ["Y", 0.3233, 0.386, 0.5573], ["O", 0.9731, 0.5967, 0.5946], ["O", 0.6313, 0.6355, 0.584], ["O", 0.4357, 0.062, 0.4637], ["O", 0.3576, 0.2155, 0.5425], ["Y", 0.0557, 0.0802, 0.4096], ["Y", 0.5566, 0.0682, 0.3876], ["O", 0.3226, 0.1249, 0.7215], ["Y", 0.7354, 0.3316, 0.2817], ["O", 0.4185, 0.3876, 0.3689], ["Y", 0.6444, 0.9343, 0.2761], ["O", 0.7877, 0.5585, 0.4308], ["O", 0.1099, 0.0812, 0.6563], ["O", 0.9193, 0.7697, 0.6618], ["O", 0.6272, 0.9168, 0.5716], ["O", 0.8756, 0.8719, 0.3996], ["O", 0.7089, 0.52, 0.7888], ["Y", 0.1605, 0.9419, 0.7767], ["Y", 0.8535, 0.7395, 0.3276], ["O", 0.3625, 0.6068, 0.7157], ["O", 0.6315, 0.112, 0.2646], ["O", 0.0417, 0.2039, 0.3436], ["O", 0.0238, 0.9064, 0.8637], ["Y", 0.9214, 0.2665, 0.731], ["O", 0.1327, 0.2402, 0.5613], ["O", 0.4652, 0.9197, 0.9046], ["O", 0.7994, 0.2882, 0.6726], ["Y", 0.594, 0.0282, 0.5077], ["Y", 0.7033, 0.3849, 0.85], ["Y", 0.4409, 0.679, 0.4861], ["O", 0.6926, 0.2799, 0.3637], ["Y", 0.5156, 0.5808, 0.6576], ["O", 0.0559, 0.5514, 0.7055], ["Y", 0.7956, 0.6928, 0.7332], ["Y", 0.1214, 0.0581, 0.5663], ["O", 0.0564, 0.3965, 0.8119], ["O", 0.7068, 0.7404, 0.8083], ["O", 0.1255, 0.978, 0.4819], ["O", 0.9176, 0.965, 0.5791], ["O", 0.4524, 0.0129, 0.574], ["Y", 0.9899, 0.5556, 0.3484], ["O", 0.9025, 0.5413, 0.8657], ["O", 0.5498, 0.2032, 0.6538], ["O", 0.9356, 0.3668, 0.2963], ["O", 0.2055, 0.2494, 0.4525], ["Y", 0.4262, 0.8025, 0.601], ["O", 0.7136, 0.1658, 0.4483], ["Y", 0.8706, 0.2138, 0.3804], ["O", 0.2111, 0.4898, 0.4871], ["O", 0.8467, 0.1158, 0.8012], ["Y", 0.2413, 0.2453, 0.6991], ["Y", 0.964, 0.7692, 0.4568], ["H", 0.0431, 0.9142, 0.2464], ["H", 0.5675, 0.1, 0.2389], ["H", 0.3483, 0.037, 0.2409], ["H", 0.8725, 0.9471, 0.2851], ["H", 0.4714, 0.347, 0.9078], ["H", 0.0779, 0.2368, 0.9128], ["H", 0.6651, 0.5755, 0.9307], ["H", 0.0794, 0.934, 0.8943]]}, "structure_after_r2scan": {"lattice_angstrom": [[12.271, 0.0, 0.0], [-6.135, 10.627, 0.0], [0.0, 0.0, 24.957]], "sites_fractional": [["Mo", 0.1589, 0.5802, 0.0795], ["Te", 0.8299, 0.2368, 0.0033], ["Te", 0.8237, 0.2334, 0.1522], ["Mo", 0.3408, 0.9009, 0.0755], ["Te", 0.995, 0.5694, 0.0039], ["Te", 0.9929, 0.5678, 0.1544], ["Mo", 0.1604, 0.0826, 0.0801], ["Te", 0.8291, 0.7378, 0.0058], ["Te", 0.8277, 0.7341, 0.1551], ["Mo", 0.3407, 0.4031, 0.0804], ["Te", 0.9924, 0.0659, 0.006], ["Te", 0.9941, 0.0688, 0.1553], ["Mo", 0.479, 0.7209, 0.0784], ["Te", 0.1601, 0.4006, 0.0131], ["Te", 0.1585, 0.401, 0.1466], ["Mo", 0.4798, 0.221, 0.0786], ["Te", 0.1588, 0.9028, 0.0116], ["Te", 0.1627, 0.9009, 0.1447], ["Mo", 0.661, 0.5827, 0.0796], ["Te", 0.3257, 0.2357, 0.0051], ["Te", 0.3292, 0.237, 0.1542], ["Mo", 0.8402, 0.9015, 0.0809], ["Te", 0.4927, 0.5671, 0.005], ["Te", 0.4942, 0.5703, 0.1547], ["Mo", 0.6586, 0.0826, 0.0759], ["Te", 0.3244, 0.7312, 0.003], ["Te", 0.3266, 0.7369, 0.1528], ["Mo", 0.8415, 0.4025, 0.0784], ["Te", 0.4922, 0.0684, 0.9999], ["Te", 0.4913, 0.0653, 0.1504], ["Mo", 0.9806, 0.7208, 0.0793], ["Te", 0.6605, 0.4013, 0.0127], ["Te", 0.6609, 0.4007, 0.1457], ["Mo", 0.9795, 0.2208, 0.0794], ["Te", 0.6609, 0.9005, 0.0111], ["Te", 0.6577, 0.9037, 0.1435], ["Y", 0.3914, 0.7608, 0.8612], ["O", 0.1948, 0.9315, 0.597], ["O", 0.4361, 0.6523, 0.403], ["O", 0.065, 0.4316, 0.591], ["O", 0.9067, 0.9364, 0.7575], ["O", 0.3957, 0.951, 0.3427], ["Y", 0.5437, 0.5528, 0.8267], ["O", 0.2275, 0.8791, 0.7159], ["O", 0.8334, 0.7267, 0.524], ["Y", 0.7811, 0.3846, 0.4557], ["O", 0.1623, 0.1438, 0.7913], ["O", 0.306, 0.3915, 0.2671], ["O", 0.382, 0.4063, 0.7733], ["O", 0.1093, 0.7474, 0.4821], ["Y", 0.0831, 0.7439, 0.6572], ["O", 0.9785, 0.7377, 0.7788], ["O", 0.7988, 0.0688, 0.6918], ["Y", 0.3478, 0.2521, 0.3032], ["O", 0.7066, 0.2062, 0.5637], ["Y", 0.0388, 0.3104, 0.5078], ["Y", 0.9122, 0.9706, 0.6675], ["O", 0.5029, 0.7746, 0.3033], ["Y", 0.8703, 0.3983, 0.5923], ["Y", 0.2852, 0.4435, 0.4174], ["Y", 0.8829, 0.2749, 0.8571], ["O", 0.2913, 0.064, 0.2616], ["Y", 0.7381, 0.8364, 0.5493], ["Y", 0.8639, 0.7061, 0.8522], ["O", 0.9355, 0.4227, 0.5102], ["O", 0.6453, 0.6501, 0.347], ["O", 0.1796, 0.7202, 0.3228], ["O", 0.2461, 0.11, 0.3715], ["Y", 0.0172, 0.5685, 0.7914], ["Y", 0.6441, 0.5583, 0.4927], ["O", 0.5632, 0.2468, 0.7876], ["Y", 0.3548, 0.0365, 0.6578], ["Y", 0.1976, 0.9138, 0.3294], ["O", 0.6868, 0.5322, 0.6765], ["Y", 0.6302, 0.4577, 0.3673], ["O", 0.5479, 0.3367, 0.2929], ["O", 0.6822, 0.5801, 0.8951], ["O", 0.3222, 0.0284, 0.8254], ["O", 0.3297, 0.778, 0.5223], ["O", 0.6907, 0.2217, 0.8797], ["O", 0.9498, 0.425, 0.4054], ["Y", 0.4477, 0.568, 0.315], ["O", 0.7879, 0.891, 0.279], ["O", 0.1256, 0.3545, 0.7142], ["Y", 0.3651, 0.2185, 0.4495], ["Y", 0.5442, 0.2494, 0.5658], ["O", 0.5332, 0.8992, 0.4347], ["O", 0.9962, 0.1948, 0.8942], ["Y", 0.253, 0.4893, 0.7853], ["O", 0.7083, 0.0325, 0.3528], ["Y", 0.6618, 0.0987, 0.6397], ["O", 0.2501, 0.5268, 0.3401], ["Y", 0.9847, 0.0673, 0.825], ["Y", 0.5196, 0.0638, 0.84], ["O", 0.3616, 0.4019, 0.6426], ["Y", 0.6712, 0.3584, 0.7169], ["Y", 0.8007, 0.6262, 0.6011], ["O", 0.4917, 0.3529, 0.8705], ["O", 0.6756, 0.7798, 0.6949], ["O", 0.8143, 0.5487, 0.3105], ["Y", 0.3463, 0.7911, 0.7307], ["O", 0.6401, 0.7504, 0.4755], ["Y", 0.192, 0.5214, 0.656], ["O", 0.57, 0.3597, 0.4512], ["O", 0.0276, 0.8885, 0.2788], ["O", 0.5105, 0.8906, 0.7947], ["O", 0.8289, 0.3687, 0.7824], ["O", 0.4385, 0.498, 0.4873], ["Y", 0.375, 0.2248, 0.8011], ["O", 0.0138, 0.7674, 0.3707], ["Y", 0.3537, 0.7582, 0.3583], ["O", 0.39, 0.6207, 0.5916], ["O", 0.3975, 0.5904, 0.8514], ["O", 0.7083, 0.4431, 0.5526], ["Y", 0.6603, 0.8285, 0.3959], ["O", 0.9428, 0.1622, 0.4488], ["Y", 0.122, 0.3783, 0.2902], ["Y", 0.1176, 0.6044, 0.5277], ["Y", 0.2685, 0.9275, 0.5139], ["O", 0.2359, 0.6791, 0.8045], ["O", 0.4811, 0.9452, 0.6757], ["Y", 0.7018, 0.9116, 0.7602], ["O", 0.2484, 0.7223, 0.6429], ["Y", 0.3215, 0.3923, 0.5565], ["O", 0.974, 0.6085, 0.5936], ["O", 0.6292, 0.6424, 0.5827], ["O", 0.4363, 0.077, 0.4633], ["O", 0.3588, 0.2273, 0.5429], ["Y", 0.0587, 0.0934, 0.4115], ["Y", 0.5604, 0.0854, 0.387], ["O", 0.3251, 0.1436, 0.7202], ["Y", 0.7381, 0.3473, 0.2823], ["O", 0.4179, 0.4008, 0.3694], ["Y", 0.6457, 0.953, 0.277], ["O", 0.7897, 0.5735, 0.4303], ["O", 0.1084, 0.0881, 0.6574], ["O", 0.9173, 0.78, 0.6617], ["O", 0.6224, 0.9257, 0.57], ["O", 0.8737, 0.8849, 0.3983], ["O", 0.7041, 0.5286, 0.7878], ["Y", 0.1523, 0.95, 0.7756], ["Y", 0.8543, 0.7573, 0.3264], ["O", 0.3616, 0.6196, 0.7152], ["O", 0.6263, 0.1278, 0.2651], ["O", 0.0546, 0.231, 0.3471], ["O", 0.0179, 0.9146, 0.8649], ["Y", 0.9188, 0.2776, 0.7308], ["O", 0.1308, 0.2491, 0.5627], ["O", 0.4624, 0.9309, 0.9046], ["O", 0.7974, 0.2989, 0.6724], ["Y", 0.5906, 0.0364, 0.5056], ["Y", 0.7006, 0.3943, 0.8484], ["Y", 0.4356, 0.6827, 0.4902], ["O", 0.6987, 0.2978, 0.3643], ["Y", 0.5133, 0.5968, 0.6557], ["O", 0.0563, 0.5614, 0.7062], ["Y", 0.7914, 0.7005, 0.7325], ["Y", 0.1159, 0.0656, 0.5667], ["O", 0.0536, 0.4066, 0.813], ["O", 0.7048, 0.7484, 0.8091], ["O", 0.1218, 0.9906, 0.4816], ["O", 0.9138, 0.9757, 0.5805], ["O", 0.4516, 0.0242, 0.5727], ["Y", 0.9929, 0.5734, 0.3478], ["O", 0.8983, 0.5525, 0.8657], ["O", 0.5495, 0.2156, 0.6515], ["O", 0.9397, 0.3857, 0.2932], ["O", 0.2081, 0.2625, 0.455], ["Y", 0.4219, 0.8189, 0.6], ["O", 0.7156, 0.1788, 0.4486], ["Y", 0.875, 0.2278, 0.3818], ["O", 0.2122, 0.502, 0.4883], ["O", 0.8424, 0.1231, 0.8016], ["Y", 0.2368, 0.2572, 0.6989], ["Y", 0.9609, 0.7817, 0.4549], ["H", 0.0501, 0.9389, 0.2469], ["H", 0.5391, 0.1071, 0.266], ["H", 0.354, 0.0578, 0.2409], ["H", 0.8741, 0.9592, 0.278], ["H", 0.4689, 0.3536, 0.9074], ["H", 0.074, 0.2516, 0.9118], ["H", 0.6598, 0.5463, 0.9307], ["H", 0.0788, 0.9411, 0.8936]]}, "definitions": "The barrier for holes is the channel's valence edge less the insulator's, and that for electrons is the insulator's conduction edge less the channel's. By our own rule, the glass's valence edge passes over one filled level for every 20 anions, which in oxides usually puts it 0.2 to 0.7 eV under the highest, and with nitrogen can put it further. Its conduction edge passes over up to as many empty levels that are spread over fewer than ten atoms.", "run_times": ["r²SCAN and HSE06 on the channel in our DFT code, 2 runs (3 to 12 atoms): 17 to 235 s each on 16 vCPUs (AMD EPYC, Intel Xeon).", "melt, quench and vibrations of the glass with PET-MAD, 6 runs (100 atoms): 794 to 1,457 s each on 4 vCPUs (AMD EPYC, Intel Xeon).", "r²SCAN relaxation of the glass in our DFT code, 6 runs (100 atoms): 71 to 793 s each on 16 vCPUs (AMD EPYC, Intel Xeon).", "levels of the glass in our DFT code, once with HSE06 and twice with dielectric-dependent PBE0, 6 runs (100 atoms): 268 to 374 s each on 16 vCPUs (AMD EPYC, Intel Xeon).", "melt and quench of the film with PET-MAD, 16 runs (147 atoms): 976 to 3,776 s each on 4 vCPUs (AMD EPYC, Intel Xeon).", "relaxation of the sheet on the film with PET-MAD and D3, 16 runs (183 atoms): 474 to 769 s each on 4 vCPUs (AMD EPYC).", "r²SCAN+rVV10 relaxation of the stack in our DFT code, 15 runs (183 atoms): 103 to 216 s each on 16 vCPUs (AMD EPYC, Intel Xeon).", "r²SCAN+rVV10 relaxation of the stack in our DFT code, with no result as it stopped with an error, 2 runs: 3,392 to 3,500 s each on 16 vCPUs (AMD EPYC)."]}